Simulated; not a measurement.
{"property": "core-level binding energies and their shifts (XPS)", "surface": "Ge(100)-(2×1), with one H on each dimer atom", "species": "What this step leaves on the surface.", "step": "Ligand exchange on a hydrogen-ended face, on Ge(100)-(2×1), with one H on each dimer atom: AlMe₃ monomer binds at Ge–H and loses Me as CH₄", "equation": "Ge–H* + AlMe₃ → Ge–AlMe₂* + CH₄", "notation": "A star marks what is bound to the surface. Me is methyl. AlMe₃ arrives as a monomer. Such compounds can form dimers or chains, and the energies leave out what it takes to part those.", "molecules": ["AlMe₃, trimethylaluminium (TMA)", "CH₄, methane"], "structure_from": "r²SCAN+rVV10 in our DFT code relaxed it, after a search with a learned potential. In that functional the step's energy is -0.94 eV, where a negative one is downhill. That doesn't show that the step occurs, and the product may have lower forms.", "series": ["Core levels after a step on several surfaces: AlMe₃ monomer binds at X–H and loses Me as CH₄, changing the surface", "Core levels after a step on Ge(100)-(2×1), with one H on each dimer atom: MMe₃ binds at Ge–H and loses Me as CH₄, changing the central atom M", "Core levels after a step on Ge(100)-(2×1), with one H on each dimer atom: AlL₃ binds at Ge–H and loses L as HL, changing the ligand L", "Core levels after a step on Ge(100)-(2×1), with one H on each dimer atom: a precursor of Al binds at Ge–H and loses Me as CH₄, changing the rest of the precursor"], "slab": "The slab was cut from the bulk crystal, with 7 atomic layers and an H-capped back. The lowest 2 layers and their H are held. Here its cell has 56 Ge, 29 H, Al and 2 C in all, on 1.28 nm², which makes 0.78 of the added species per nm².", "definition": "A binding energy is the energy that takes one electron out of that atom's core shell, with the other electrons relaxed and the nuclei held, as in the main line of an X-ray photoelectron spectrum (XPS). It counts from the clean face's vacuum level, with the substrate's own lines held where they are on the clean face, as spectra are aligned in practice. A measured spectrum counts from the sample's Fermi level, and so lies several eV lower, so it's the distances between the lines here, the substrate's included, that compare with one. A shift is this line less the other, so that a positive one is a higher binding energy. Its initial-state part is the change in the depth of the shell's Kohn–Sham level without a hole, and its final-state part is the rest, which is negative where the hole is better screened. Satellites, multiplets and vibrations are left out.", "method": "Plane-wave PAW DFT in VASP 6.6.1, in r²SCAN, HSE06 and PBEsol, all on that one structure, with a cutoff of 450 eV, real-space projectors, Gaussian smearing of 0.05 eV, a shifted 2×2 mesh, and the Coulomb kernel cut off across the vacuum. The PAW files are Ge_d, H, Al_GW and C. Each energy is the difference of two self-consistent total energies, with and without the hole (ΔSCF). The hole is spherical and has no spin, and the rest of the core is frozen. The runs have no spin. The electron leaves the slab. Our own classical correction turns the thin slab, with a hole in every cell, into a thick solid with one hole. It treats the hole as a charge in a layered dielectric (after Komsa and Pasquarello, Phys. Rev. Lett. 110, 095505, 2013), whose permittivity is the slab's own answer to a field in r²SCAN. With a hole the bands' fillings are held, with few or no empty bands, so VASP's warnings of too few bands and of their order are expected. The energy is minimised until a step gains under 3 meV, or for at most 16 steps (twice, if those still gain over 30), in PBEsol from the ground state's orbitals, and then in each other functional from the last one's. That aims at the state which grows out of the ground state, though where the hole pulls an empty level down, electrons can drift into it. Ge's 3d shell is in the valence, so a hole in its 3p shell stands in for one in 3d. HSE06 took one point of that mesh, plus r²SCAN's change from there to the whole mesh. Charges are Bader's, from critic2, and count the hole's own. They're only a rough guide to a shift, since a hole makes its atom's basin swell, and the border between two atoms of one element moves easily. So a species' gain of Bader electrons overstates what the hole draws from the slab, most of all where its atom is bonded to the surface. A bond here is a distance within about 0.4 Å of the sum of two covalent radii. For H that is 0.3 Å, so a line's fragment may be named without an H that bridges to the surface.", "scale": "The calculation gives only differences, so each functional is made to match one measured line of each element, which no shift depends on: Al 2p3/2 at 72.7 eV from the Fermi level in aluminium (as given by Preobrajenski et al., 2021), with HSE06 made to match r²SCAN on AlCl3 gas instead; C 1s at 290.84 eV in CH4 gas (as given by Wang and Chong, 2025); Ge 3d5/2 at 36.85 eV in GeH4 gas (our estimate from the unresolved doublet's 36.9 eV in Perry and Jolly, 1973, on a later calibration). ", "known_errors": "Our lab check was on bare and ended faces of Si, Ge, diamond and SiC, small organic molecules on Si and Ge, and bare III–V faces. r²SCAN missed 31 measured shifts between two lines of one element in one sample by 0.12 eV on average, or 25% of their mean size (HSE06 by 0.12 eV and PBEsol by 0.14 eV), and by 0.6 at most, and had the right sign in 24 of the 25 of 0.2 eV or more. It missed 6 distances between lines of unlike elements by 0.17 eV on average, or 0.06% (HSE06 by 0.16 eV and PBEsol by 0.24 eV), and by 0.3 at most. In a change of those from one species or surface to another it missed by 0.23 eV, or 25% of the changes' mean size. That met our own marks. It had no case like this one, with such a species on this sort of substrate, so these values' errors may be larger. The scale of Al is set in a metallic crystal, and carries over to other materials less well. On such scales r²SCAN's binding energies of gases were off from measurements by -0.1 to +0.1 eV for Sn, -1.2 to -0.3 eV for Ti, -1.1 to -0.3 eV for Cr, +0.3 to +0.4 eV for Fe and +0.2 to +0.9 eV for Co (at most 0.3%), and no other element was tested. A distance between such a line and another element's has that error too, and shifts between like compounds should be surer. On the molecules by which we chose the PAW files, r²SCAN's shifts differed on average from those of all-electron PySCF, whose whole core relaxes, by 0.15 eV for Al (6%; 6 molecules; 0.09 eV in the final-state part alone), 0.05 eV for C (1%; 10 molecules; 0.03 eV in the final-state part alone) and 0.04 eV for Ge (1%; 5 molecules; 0.10 eV in the final-state part alone). In tests on a few insulators and semiconductors, a line moved by 0.03 eV on average and 0.16 at most with the holes twice as far apart, at the same coverage (21 holes, in PBEsol); by 0.03 eV on average and 0.10 at most with a thicker slab (9 holes, in PBEsol); by 0.01 eV on average and 0.08 at most with a finer k-mesh (15 holes, in PBEsol); by 0.03 eV on average and 0.13 at most with a cutoff of 600 eV and exact projectors (9 holes, in r²SCAN). No shift of a surface species from a free molecule was checked against measurements, and such a one also has the error of the face's vacuum level. The lines are for this coverage, and include the field of the species in the other cells. In three PBEsol tests outside metals, a quarter of the coverage moved a line by 0.14 to 0.37 eV, or 14 to 27% of the species' change to the vacuum level. A line also depends on its structure: bonds 0.02 Å shorter moved one molecule's Hf 4f by 0.22 eV.", "substrate": {"about": "Its own lines are of a hole on one atom near the clean slab's middle, which is only 4 Å under its outermost atoms, moved by their initial-state shifts to the mean of that element's atoms there.", "binding_energy_eV": {"Ge 3d5/2": {"r²SCAN": 33.66, "HSE06": 33.71, "PBEsol": 33.7}}, "standard_deviation_of_those_atoms'_levels_in_r²SCAN_eV": {"Ge": 0.12}, "electronic_permittivity_in_the_slab's_middle_in_r²SCAN": 13.9, "change_of_the_vacuum_level_from_the_clean_face's_in_r²SCAN_eV": -0.28}, "lines": [{"line": "Al 2p3/2", "atom": "Al1", "which_is": "Al in C2H6Al, bonded to 2 C, and to Ge of the surface", "atoms_like_it_with_itself": 1, "bond_lengths_ang": {"C": [1.95, 1.95], "surface Ge": [2.47]}, "height_over_the_clean_face's_outermost_heavy_atom_ang": 2.3, "binding_energy_eV": {"r²SCAN": 78.02, "HSE06": 78.02, "PBEsol": 77.94}, "shifts": [{"from": "free AlMe3's Al bonded to 3 C", "eV": {"r²SCAN": -1.32, "HSE06": -1.29, "PBEsol": -1.37}, "initial-state_part_in_r²SCAN_eV": 1.09, "final-state_part_in_r²SCAN_eV": -2.41}], "in_r²SCAN": {"bader_charge_without_and_with_the_hole_e": [2.12, 1.53], "species'_gain_of_bader_electrons_with_the_hole": 1.06, "correction_for_the_hole's_images_already_included_eV": 2.6}}, {"line": "C 1s", "atom": "C2", "which_is": "C in C2H6Al, bonded to 3 H and Al", "atoms_like_it_with_itself": 2, "bond_lengths_ang": {"H": [1.09, 1.09, 1.1], "Al": [1.95]}, "height_over_the_clean_face's_outermost_heavy_atom_ang": 3.7, "binding_energy_eV": {"r²SCAN": 288.53, "HSE06": 288.55, "PBEsol": 288.58}, "shifts": [{"from": "free AlMe3's C bonded to 3 H and Al", "eV": {"r²SCAN": -0.92, "HSE06": -0.93, "PBEsol": -0.97}, "initial-state_part_in_r²SCAN_eV": 0.6, "final-state_part_in_r²SCAN_eV": -1.52}], "in_r²SCAN": {"bader_charge_without_and_with_the_hole_e": [-0.66, -1.38], "species'_gain_of_bader_electrons_with_the_hole": 0.25, "correction_for_the_hole's_images_already_included_eV": 2.99}}, {"line": "Ge 3d5/2", "atom": "Ge3", "which_is": "surface Ge bonded to 3 Ge, and to Al of the species", "atoms_like_it_with_itself": 1, "bond_lengths_ang": {"Ge": [2.46, 2.47, 2.51], "species Al": [2.47]}, "height_over_the_clean_face's_outermost_heavy_atom_ang": 0.1, "binding_energy_eV": {"r²SCAN": 33.4, "HSE06": 33.47, "PBEsol": 33.47}, "shifts": [{"from": "the substrate's own line", "eV": {"r²SCAN": -0.25, "HSE06": -0.23, "PBEsol": -0.23}, "initial-state_part_in_r²SCAN_eV": -0.32, "final-state_part_in_r²SCAN_eV": 0.07}], "in_r²SCAN": {"bader_charge_without_and_with_the_hole_e": [-0.56, -0.78], "correction_for_the_hole's_images_already_included_eV": 2.28}}], "agreement_of_the_functionals": {"shifts_whose_sign_they_agree_on": 3, "shifts_whose_sign_they_disagree_on": 0, "their_mean_span": "0.05 eV, or 6% of the shifts' mean size"}, "clean_face's_top_atoms'_binding_energies_in_r²SCAN_eV": ["Ge bonded to H and 3 Ge, 0.0 Å deep: 33.81", "Ge bonded to 4 Ge, 1.3 Å deep: 33.65"], "structure": {"about": "In Å, with z along the outward normal. The atoms with lines are numbered, and the rest of the species and the slab's nearest atoms follow.", "cell_ang": [[11.313, 0.0, 0.0], [0.0, 11.313, 0.0], [0.0, 0.0, 24.0]], "atoms": ["Al1 0.00 0.00 0.00", "C2 1.32 0.36 1.38", "Ge3 0.77 -0.64 -2.25", "C -1.92 0.04 0.30", "H -2.23 -0.86 0.85", "H -2.51 0.06 -0.62", "H -2.22 0.89 0.92", "H 0.91 0.89 2.24", "H 1.74 -0.59 1.75", "H 2.17 0.93 1.00", "Ge -1.03 -1.61 -3.61", "Ge 1.76 1.18 -3.60", "Ge 2.56 -2.40 -2.34", "H -2.70 2.87 -0.89", "H 3.26 2.55 -0.90", "H -2.38 -3.10 -0.91", "H -5.54 0.03 -0.89", "H 2.96 -2.81 -0.90", "Ge -4.04 1.36 -3.59"]}, "run_times": ["the ground state of a slab in VASP, in PBEsol and then r²SCAN, with its answer to a field (88 atoms): 1,260 s on 16 vCPUs (AMD EPYC).", "the ground state of a slab in VASP, in PBEsol and then r²SCAN and then HSE06 (88 atoms): 1,995 s on 16 vCPUs (AMD EPYC).", "a core hole of a slab in VASP, in PBEsol and then r²SCAN, 3 runs (88 atoms): 446 to 607 s each on 16 vCPUs (AMD EPYC, Intel Xeon).", "a core hole of a slab in VASP, in PBEsol and then r²SCAN and then HSE06, 3 runs (88 atoms): 1,202 to 1,976 s each on 16 vCPUs (AMD EPYC, Intel Xeon)."]}